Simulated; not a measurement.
{"formula": "TiO(SO4)·H2O", "space_group": "P2_12_12_1", "property": "orbital make-up of the electronic states", "method": {"name": "r²SCAN, with Löwdin's projections of the states", "program": "our DFT code", "known_error": "In our tests on 61 crystals, our DFT code and VASP agreed within 0.05 eV on a centre and 1 point on a share nine times in ten, but another choice of orbitals often changes a share by 10 to 60% of itself, and typically moves a centre by 0.1 eV, or by 0.3 for an early metal's d and 0.7 for a metal's p."}, "notes": ["Our DFT code projects the states on free atoms' orbitals, made orthogonal by Löwdin's method, and our own script averages over energy, so counts and shares are approximate.", "A shell's centre is the mean energy of the middle 80% of its filled states, over all its element's atoms, and its marks are the means around their 10% and 90% points. Its count includes its share of the bonds, so a formally empty shell has one too.", "What a shell has below the lowest energy that is counted, as in the 2s bands of N, O and F, is left out, so its count can be short.", "Energies are from the valence-band top, and states are counted down to −12 eV. A shell may have gaps between its marks, so its centre is a mean and needn't be a level. Weight in a distant band can pull a mark far out, and the centre too.", "The shares of the highest filled and the lowest empty state are means over any states that are degenerate with them. Those within 0.3 eV can differ, since a flatter band nearby can outweigh that state.", "The rest of the states lies in shells that aren't named, such as most elements' outer s, or in no orbital, as between the atoms. Most metals' empty p shells aren't projected on, so their neighbours' counts and shares take in part of that weight.", "The remaining notes are on the crystal's structure and ground state.", "In a wide-gap oxide of Ti, V, Nb, Ta, Mo or W, the gap in r²SCAN is typically 0 to 15% below the measured edge of absorption, by our tests."], "values": {"filled_shells": {"Ti 3d": {"electrons_per_atom": 1.9, "centre_eV": -3.32, "lower_mark_eV": -6.8, "upper_mark_eV": -1.2}, "H 1s": {"electrons_per_atom": 0.3, "centre_eV": -7.26, "lower_mark_eV": -8.0, "upper_mark_eV": -4.5}, "S 3p": {"electrons_per_atom": 1.2, "centre_eV": -6.24, "lower_mark_eV": -7.1, "upper_mark_eV": -3.3}, "O 2p": {"electrons_per_atom": 4.9, "centre_eV": -2.99, "lower_mark_eV": -7.1, "upper_mark_eV": -0.5}}, "shares_within_0.3_eV_of_the_valence_band_top_percent": {"O 2p": 96, "Ti 3d": 2, "the rest": 1}, "shares_within_0.3_eV_of_the_conduction_band_bottom_percent": {"Ti 3d": 90, "O 2p": 7, "S 3p": 1, "the rest": 2}, "shares_of_the_highest_filled_state_percent": {"O 2p": 97, "Ti 3d": 2, "the rest": 1}, "shares_of_the_lowest_empty_state_percent": {"Ti 3d": 93, "O 2p": 4, "S 3p": 1, "the rest": 2}}, "structure": {"cell": {"a": 5.1, "b": 8.654, "c": 9.822}, "sites": [["Ti", "4a", 0.2437, 0.2114, 0.3794], ["H", "4a", 0.0727, 0.0752, 0.9502], ["H", "4a", 0.1143, 0.9274, 0.4689], ["S", "4a", 0.2334, 0.5847, 0.3241], ["O", "4a", 0.0342, 0.1374, 0.2108], ["O", "4a", 0.0399, 0.7321, 0.0212], ["O", "4a", 0.0728, 0.337, 0.738], ["O", "4a", 0.2193, 0.3876, 0.9685], ["O", "4a", 0.2348, 0.0226, 0.9256], ["O", "4a", 0.251, 0.5845, 0.7922]], "relaxed_in": "r²SCAN", "starting_structure": "a calculated one from the Materials Project"}, "ground_state": {"method": "r²SCAN", "program": "our DFT code", "energy_above_hull_meV_per_atom": 0, "magnetic_order": "none"}, "run_times": {"this_property": ["Our DFT code, r²SCAN single point with density of states (40 atoms, 45 k-points, 462-point k-mesh for the density of states): 92 s on 16 vCPUs (AMD EPYC)."]}}